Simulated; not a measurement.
{"formula": "SrGeO4H2", "space_group": "I-42d", "property": "Bader charges", "method": {"name": "r²SCAN, with Bader's analysis of the density", "program": "our DFT code", "known_error": "In our tests on over 100 crystals, our DFT code's and VASP's mean charges of an element differed by 0.01 e in the median, and by about 0.3 e at most, in perchlorates, where our DFT code's match a calculation with all the electrons."}, "notes": ["A Bader charge is not an oxidation state: in a salt it's usually smaller, and in an alloy it also counts how the atoms share the space.", "Our own script averages the atoms' charges, and gives any maximum of the density on a bond between two like atoms of a non-metal or metalloid to those atoms.", "The remaining notes are on the crystal's structure and ground state.", "A real form can lie above another if it is made at high pressure or temperature. DFT can also misrank two forms, as r²SCAN puts rutile above anatase, and hcp Co above bcc.", "The gap in r²SCAN is typically 20 to 30% too narrow, by our tests."], "caution": "The crystal's structure or ground state is in some doubt; see the notes after the results.", "values": {"mean_charges_e": {"Sr": 1.68, "Ge": 2.43, "O": -1.34, "H": 0.64}, "mean_basin_volumes_Å3": {"Sr": 16.7, "Ge": 8.0, "O": 15.8, "H": 1.2}}, "structure": {"cell": {"a": 7.329, "c": 6.723}, "sites": [["Sr", "4a", 0, 0, 0], ["Ge", "4b", 0, 0, 0.5], ["O", "16e", 0.0871, 0.172, 0.3438], ["H", "8d", 0.6747, 0.25, 0.125]], "relaxed_in": "r²SCAN", "starting_structure": "a calculated one from the Materials Project"}, "ground_state": {"method": "r²SCAN", "program": "our DFT code", "energy_above_hull_meV_per_atom": 16, "magnetic_order": "none"}, "notes_on_the_results": {"notes": ["The remaining notes are on the crystal's structure and ground state.", "The crystal lies 16 meV per atom above another structure of this formula, one from our own calculations in space group Cc."]}, "run_times": {"this_property": ["Our DFT code, r²SCAN single point with Bader charges (16 atoms, 6×6×6 k-mesh): 14 s on 4 vCPUs (AMD EPYC)."]}}